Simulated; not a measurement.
{"formula": "Ba2Fe2OS2F2", "space_group": "I4/mmm", "property": "a calculation that gave no result", "of": {"calculation": "magnetocrystalline anisotropy", "settings": {"functional": "r2SCAN", "self-consistent": false}}, "method": {"name": "magnetocrystalline anisotropy, for the crystal as relaxed in r²SCAN", "program": "dft"}, "notes": ["The remaining notes are on the crystal's structure and ground state.", "r²SCAN can choose the wrong magnetic order, or give one to a crystal that really has none.", "r²SCAN puts the magnetic metals Cr, Fe and Co too low in energy beside many of their compounds, so this crystal's energy above the hull may be too high."], "caution": "The crystal's structure or ground state is in some doubt; see the notes after the results.", "structure": {"cell": {"a": 4.106, "c": 19.222}, "sites": [["Ba", "4e", 0, 0, 0.1659], ["Fe", "4c", 0, 0.5, 0], ["O", "2a", 0, 0, 0], ["S", "4e", 0, 0, 0.4147], ["F", "4d", 0, 0.5, 0.25]], "relaxed_in": "r²SCAN", "starting_structure": "a measured one from the Crystallography Open Database"}, "ground_state": {"method": "r²SCAN", "program": "dft", "energy_above_hull_meV_per_atom": 39, "magnetic_order": "antiferromagnetic"}, "notes_on_the_results": {"notes": ["The anisotropy is not settled, since the spins' response to spin–orbit coupling comes out unstable. An unstable response may be the method's fault, or the calculated collinear order may be no minimum.", "The remaining notes are on the crystal's structure and ground state.", "Without a U, the gap in r²SCAN of a compound with moments on an open d shell can be several times too narrow."]}, "run_times": {"this_calculation": ["r²SCAN single point with force-theorem magnetic anisotropy, stopped by an error, 3 runs (36 atoms, 45 k-points, spin-polarised): 91 s to 6.5 min each on 16 vCPUs (AMD EPYC), summing to 9.7 min."]}}